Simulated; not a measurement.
{"series": "A free film of tetragonal (P4₂/nmc) ZrO2 with (101) faces, 6 layers of cations thick, at its crystal's own lattice, with both faces ended alike, doped with 1 × (1 Ti for Zr) in the cell", "what_changes": "the ending", "about": "These values are gathered from the members' own records, and the series may have further members that aren't given here. A pair of members is compared in the methods that have both. The methods disagree on it if two put it in opposite orders, each by more than any stated margin, and it's otherwise too close to tell if one is within that margin. Signs are counted likewise. A percentage is null where the mean size is within the margin. Agreement between methods doesn't show that they're right.", "quantities": [{"quantity": "the segregation energy from the middle to the top layer, in eV for each atom of the first-named dopant", "methods_and_checks": ["Single points, in VASP unless another code is named, on r²SCAN+rVV10 structures that the learned potential PET-MAD searched, at 0 K with static nuclei. One-shot HSE06 is HSE06's energy and levels on r²SCAN+rVV10's orbitals, without self-consistency. Each member is in the lowest form that was found to keep its phase and its dopants' depth, and their sites in those needn't be alike. r²SCAN+rVV10's segregation energies, against 4 estimated from annealed surfaces (Y in ZrO2 and Al2O3, Ca in MgO and Mg in Al2O3): 143% off on average (our mark is 50%), and 3 are too large in size; 4 of 4 have the right sign. This missed our marks. Their trends across dopants, and the solution energies, are unchecked. A search with twice the effort, from another seed, found a lower form, by over 0.05 eV a cell, in 3 of 35 of the dopants' depths that keep their phase. The largest gain was 1.05 eV a cell, or 70% of their mean solution energy."], "members": [{"member": "bare", "r²SCAN+rVV10": -0.004, "r²SCAN": -0.061, "PBEsol": -0.041, "LDA": 0.107, "one-shot HSE06": -0.132}, {"member": "2 × (H2O taken up) on each face", "r²SCAN+rVV10": -0.458, "r²SCAN": -0.449, "PBEsol": -0.5, "LDA": -0.555, "one-shot HSE06": -0.507}], "agreement": {"margin": 0.03, "all methods": {"on_each_member's_sign": {"agree": 1, "disagree": 1}, "on_each_pair's_order": {"agree": 1, "disagree": 0}}, "r²SCAN against r²SCAN+rVV10": {"on_each_member's_sign": {"agree": 1, "disagree": 0, "too_close_to_tell": 1}, "on_each_pair's_order": {"agree": 1, "disagree": 0}, "mean_difference": -0.024, "mean_absolute_difference_as_percent_of_the_mean_size": 14.3, "mean_absolute_difference_in_changes_between_members_as_percent_of_their_mean_size": 14.5}, "PBEsol against r²SCAN+rVV10": {"on_each_member's_sign": {"agree": 1, "disagree": 0, "too_close_to_tell": 1}, "on_each_pair's_order": {"agree": 1, "disagree": 0}, "mean_difference": -0.0395, "mean_absolute_difference_as_percent_of_the_mean_size": 17.1, "mean_absolute_difference_in_changes_between_members_as_percent_of_their_mean_size": 1.1}, "LDA against r²SCAN+rVV10": {"on_each_member's_sign": {"agree": 1, "disagree": 0, "too_close_to_tell": 1}, "on_each_pair's_order": {"agree": 1, "disagree": 0}, "mean_difference": 0.007, "mean_absolute_difference_as_percent_of_the_mean_size": 45.0, "mean_absolute_difference_in_changes_between_members_as_percent_of_their_mean_size": 45.8}, "one-shot HSE06 against r²SCAN+rVV10": {"on_each_member's_sign": {"agree": 1, "disagree": 0, "too_close_to_tell": 1}, "on_each_pair's_order": {"agree": 1, "disagree": 0}, "mean_difference": -0.0885, "mean_absolute_difference_as_percent_of_the_mean_size": 38.3, "mean_absolute_difference_in_changes_between_members_as_percent_of_their_mean_size": 17.4}}}, {"quantity": "the segregation energy from the middle to the second layer, in eV for each atom of the first-named dopant", "methods_and_checks": ["Single points, in VASP unless another code is named, on r²SCAN+rVV10 structures that the learned potential PET-MAD searched, at 0 K with static nuclei. One-shot HSE06 is HSE06's energy and levels on r²SCAN+rVV10's orbitals, without self-consistency. Each member is in the lowest form that was found to keep its phase and its dopants' depth, and their sites in those needn't be alike. r²SCAN+rVV10's segregation energies, against 4 estimated from annealed surfaces (Y in ZrO2 and Al2O3, Ca in MgO and Mg in Al2O3): 143% off on average (our mark is 50%), and 3 are too large in size; 4 of 4 have the right sign. This missed our marks. Their trends across dopants, and the solution energies, are unchecked. A search with twice the effort, from another seed, found a lower form, by over 0.05 eV a cell, in 3 of 35 of the dopants' depths that keep their phase. The largest gain was 1.05 eV a cell, or 70% of their mean solution energy."], "members": [{"member": "bare", "r²SCAN+rVV10": -0.106, "r²SCAN": -0.117, "PBEsol": -0.12, "LDA": -0.121, "one-shot HSE06": -0.154}, {"member": "2 × (H2O taken up) on each face", "r²SCAN+rVV10": -0.128, "r²SCAN": -0.076, "PBEsol": -0.351, "LDA": -0.577, "one-shot HSE06": -0.158}], "agreement": {"margin": 0.03, "all methods": {"on_each_member's_sign": {"agree": 2, "disagree": 0}, "on_each_pair's_order": {"agree": 0, "disagree": 1}}, "r²SCAN against r²SCAN+rVV10": {"on_each_member's_sign": {"agree": 2, "disagree": 0}, "on_each_pair's_order": {"agree": 0, "disagree": 0, "too_close_to_tell": 1}, "mean_difference": 0.0205, "mean_absolute_difference_as_percent_of_the_mean_size": 26.9, "mean_absolute_difference_in_changes_between_members_as_percent_of_their_mean_size": null}, "PBEsol against r²SCAN+rVV10": {"on_each_member's_sign": {"agree": 2, "disagree": 0}, "on_each_pair's_order": {"agree": 0, "disagree": 0, "too_close_to_tell": 1}, "mean_difference": -0.118, "mean_absolute_difference_as_percent_of_the_mean_size": 101.3, "mean_absolute_difference_in_changes_between_members_as_percent_of_their_mean_size": null}, "LDA against r²SCAN+rVV10": {"on_each_member's_sign": {"agree": 2, "disagree": 0}, "on_each_pair's_order": {"agree": 0, "disagree": 0, "too_close_to_tell": 1}, "mean_difference": -0.232, "mean_absolute_difference_as_percent_of_the_mean_size": 198.3, "mean_absolute_difference_in_changes_between_members_as_percent_of_their_mean_size": null}, "one-shot HSE06 against r²SCAN+rVV10": {"on_each_member's_sign": {"agree": 2, "disagree": 0}, "on_each_pair's_order": {"agree": 0, "disagree": 0, "too_close_to_tell": 1}, "mean_difference": -0.039, "mean_absolute_difference_as_percent_of_the_mean_size": 33.3, "mean_absolute_difference_in_changes_between_members_as_percent_of_their_mean_size": null}}}, {"quantity": "the segregation energy from the second to the top layer, in eV for each atom of the first-named dopant", "methods_and_checks": ["Single points, in VASP unless another code is named, on r²SCAN+rVV10 structures that the learned potential PET-MAD searched, at 0 K with static nuclei. One-shot HSE06 is HSE06's energy and levels on r²SCAN+rVV10's orbitals, without self-consistency. Each member is in the lowest form that was found to keep its phase and its dopants' depth, and their sites in those needn't be alike. r²SCAN+rVV10's segregation energies, against 4 estimated from annealed surfaces (Y in ZrO2 and Al2O3, Ca in MgO and Mg in Al2O3): 143% off on average (our mark is 50%), and 3 are too large in size; 4 of 4 have the right sign. This missed our marks. Their trends across dopants, and the solution energies, are unchecked. A search with twice the effort, from another seed, found a lower form, by over 0.05 eV a cell, in 3 of 35 of the dopants' depths that keep their phase. The largest gain was 1.05 eV a cell, or 70% of their mean solution energy."], "members": [{"member": "bare", "r²SCAN+rVV10": 0.102, "r²SCAN": 0.056, "PBEsol": 0.079, "LDA": 0.228, "one-shot HSE06": 0.022}, {"member": "2 × (H2O taken up) on each face", "r²SCAN+rVV10": -0.33, "r²SCAN": -0.373, "PBEsol": -0.15, "LDA": 0.022, "one-shot HSE06": -0.349}], "agreement": {"margin": 0.03, "all methods": {"on_each_member's_sign": {"agree": 0, "disagree": 0, "too_close_to_tell": 2}, "on_each_pair's_order": {"agree": 1, "disagree": 0}}, "r²SCAN against r²SCAN+rVV10": {"on_each_member's_sign": {"agree": 2, "disagree": 0}, "on_each_pair's_order": {"agree": 1, "disagree": 0}, "mean_difference": -0.0445, "mean_absolute_difference_as_percent_of_the_mean_size": 20.6, "mean_absolute_difference_in_changes_between_members_as_percent_of_their_mean_size": 0.7}, "PBEsol against r²SCAN+rVV10": {"on_each_member's_sign": {"agree": 2, "disagree": 0}, "on_each_pair's_order": {"agree": 1, "disagree": 0}, "mean_difference": 0.0785, "mean_absolute_difference_as_percent_of_the_mean_size": 47.0, "mean_absolute_difference_in_changes_between_members_as_percent_of_their_mean_size": 47.0}, "LDA against r²SCAN+rVV10": {"on_each_member's_sign": {"agree": 1, "disagree": 0, "too_close_to_tell": 1}, "on_each_pair's_order": {"agree": 1, "disagree": 0}, "mean_difference": 0.239, "mean_absolute_difference_as_percent_of_the_mean_size": 110.6, "mean_absolute_difference_in_changes_between_members_as_percent_of_their_mean_size": 52.3}, "one-shot HSE06 against r²SCAN+rVV10": {"on_each_member's_sign": {"agree": 1, "disagree": 0, "too_close_to_tell": 1}, "on_each_pair's_order": {"agree": 1, "disagree": 0}, "mean_difference": -0.0495, "mean_absolute_difference_as_percent_of_the_mean_size": 22.9, "mean_absolute_difference_in_changes_between_members_as_percent_of_their_mean_size": 14.1}}}, {"quantity": "the solution energy in the middle, against the dopants' and the host's own compounds, in eV for each atom of the first-named dopant", "methods_and_checks": ["Single points, in VASP unless another code is named, on r²SCAN+rVV10 structures that the learned potential PET-MAD searched, at 0 K with static nuclei. One-shot HSE06 is HSE06's energy and levels on r²SCAN+rVV10's orbitals, without self-consistency. Each member is in the lowest form that was found to keep its phase and its dopants' depth, and their sites in those needn't be alike. r²SCAN+rVV10's segregation energies, against 4 estimated from annealed surfaces (Y in ZrO2 and Al2O3, Ca in MgO and Mg in Al2O3): 143% off on average (our mark is 50%), and 3 are too large in size; 4 of 4 have the right sign. This missed our marks. Their trends across dopants, and the solution energies, are unchecked. A search with twice the effort, from another seed, found a lower form, by over 0.05 eV a cell, in 3 of 35 of the dopants' depths that keep their phase. The largest gain was 1.05 eV a cell, or 70% of their mean solution energy."], "members": [{"member": "bare", "r²SCAN+rVV10": 0.291, "r²SCAN": 0.275, "PBEsol": 0.231, "LDA": 0.28, "one-shot HSE06": 0.301}, {"member": "2 × (H2O taken up) on each face", "r²SCAN+rVV10": 0.32, "r²SCAN": 0.31, "PBEsol": 0.278, "LDA": 0.315, "one-shot HSE06": 0.336}], "agreement": {"margin": 0.03, "all methods": {"on_each_member's_sign": {"agree": 2, "disagree": 0}, "on_each_pair's_order": {"agree": 0, "disagree": 0, "too_close_to_tell": 1}}, "r²SCAN against r²SCAN+rVV10": {"on_each_member's_sign": {"agree": 2, "disagree": 0}, "on_each_pair's_order": {"agree": 0, "disagree": 0, "too_close_to_tell": 1}, "mean_difference": -0.013, "mean_absolute_difference_as_percent_of_the_mean_size": 4.3, "mean_absolute_difference_in_changes_between_members_as_percent_of_their_mean_size": null}, "PBEsol against r²SCAN+rVV10": {"on_each_member's_sign": {"agree": 2, "disagree": 0}, "on_each_pair's_order": {"agree": 0, "disagree": 0, "too_close_to_tell": 1}, "mean_difference": -0.051, "mean_absolute_difference_as_percent_of_the_mean_size": 16.7, "mean_absolute_difference_in_changes_between_members_as_percent_of_their_mean_size": null}, "LDA against r²SCAN+rVV10": {"on_each_member's_sign": {"agree": 2, "disagree": 0}, "on_each_pair's_order": {"agree": 0, "disagree": 0, "too_close_to_tell": 1}, "mean_difference": -0.008, "mean_absolute_difference_as_percent_of_the_mean_size": 2.6, "mean_absolute_difference_in_changes_between_members_as_percent_of_their_mean_size": null}, "one-shot HSE06 against r²SCAN+rVV10": {"on_each_member's_sign": {"agree": 2, "disagree": 0}, "on_each_pair's_order": {"agree": 0, "disagree": 0, "too_close_to_tell": 1}, "mean_difference": 0.013, "mean_absolute_difference_as_percent_of_the_mean_size": 4.3, "mean_absolute_difference_in_changes_between_members_as_percent_of_their_mean_size": null}}}, {"quantity": "the solution energy in the top layer, against the dopants' and the host's own compounds, in eV for each atom of the first-named dopant", "methods_and_checks": ["Single points, in VASP unless another code is named, on r²SCAN+rVV10 structures that the learned potential PET-MAD searched, at 0 K with static nuclei. One-shot HSE06 is HSE06's energy and levels on r²SCAN+rVV10's orbitals, without self-consistency. Each member is in the lowest form that was found to keep its phase and its dopants' depth, and their sites in those needn't be alike. r²SCAN+rVV10's segregation energies, against 4 estimated from annealed surfaces (Y in ZrO2 and Al2O3, Ca in MgO and Mg in Al2O3): 143% off on average (our mark is 50%), and 3 are too large in size; 4 of 4 have the right sign. This missed our marks. Their trends across dopants, and the solution energies, are unchecked. A search with twice the effort, from another seed, found a lower form, by over 0.05 eV a cell, in 3 of 35 of the dopants' depths that keep their phase. The largest gain was 1.05 eV a cell, or 70% of their mean solution energy."], "members": [{"member": "bare", "r²SCAN+rVV10": 0.287, "r²SCAN": 0.214, "PBEsol": 0.19, "LDA": 0.387, "one-shot HSE06": 0.169}, {"member": "2 × (H2O taken up) on each face", "r²SCAN+rVV10": -0.138, "r²SCAN": -0.14, "PBEsol": -0.223, "LDA": -0.24, "one-shot HSE06": -0.171}], "agreement": {"margin": 0.03, "all methods": {"on_each_member's_sign": {"agree": 2, "disagree": 0}, "on_each_pair's_order": {"agree": 1, "disagree": 0}}, "r²SCAN against r²SCAN+rVV10": {"on_each_member's_sign": {"agree": 2, "disagree": 0}, "on_each_pair's_order": {"agree": 1, "disagree": 0}, "mean_difference": -0.0375, "mean_absolute_difference_as_percent_of_the_mean_size": 17.6, "mean_absolute_difference_in_changes_between_members_as_percent_of_their_mean_size": 16.7}, "PBEsol against r²SCAN+rVV10": {"on_each_member's_sign": {"agree": 2, "disagree": 0}, "on_each_pair's_order": {"agree": 1, "disagree": 0}, "mean_difference": -0.091, "mean_absolute_difference_as_percent_of_the_mean_size": 42.8, "mean_absolute_difference_in_changes_between_members_as_percent_of_their_mean_size": 2.8}, "LDA against r²SCAN+rVV10": {"on_each_member's_sign": {"agree": 2, "disagree": 0}, "on_each_pair's_order": {"agree": 1, "disagree": 0}, "mean_difference": -0.001, "mean_absolute_difference_as_percent_of_the_mean_size": 47.5, "mean_absolute_difference_in_changes_between_members_as_percent_of_their_mean_size": 47.5}, "one-shot HSE06 against r²SCAN+rVV10": {"on_each_member's_sign": {"agree": 2, "disagree": 0}, "on_each_pair's_order": {"agree": 1, "disagree": 0}, "mean_difference": -0.0755, "mean_absolute_difference_as_percent_of_the_mean_size": 35.5, "mean_absolute_difference_in_changes_between_members_as_percent_of_their_mean_size": 20.0}}}, {"quantity": "the change in the top's vacuum level over the bottom's, with the dopants in the top layer, in eV", "methods_and_checks": [{"for": ["bare"], "about": "Single points, in VASP unless another code is named, on r²SCAN+rVV10 structures that the learned potential PET-MAD searched, at 0 K with static nuclei. One-shot HSE06 is HSE06's energy and levels on r²SCAN+rVV10's orbitals, without self-consistency. Each member is in the lowest form that was found to keep its phase and its dopants' depth, and their sites in those needn't be alike. It hasn't been checked against measurements. A search with twice the effort, from another seed, found a lower form, by over 0.05 eV a cell, in 3 of 35 of the dopants' depths that keep their phase. The largest gain was 1.05 eV a cell, or 70% of their mean solution energy. A doped film often has several nearly tied forms, and which is lowest can change the vacuum's step by 1 eV, or as much as its whole size."}, {"for": ["2 × (H2O taken up) on each face"], "about": "Single points, in VASP unless another code is named, on r²SCAN+rVV10 structures that the learned potential PET-MAD searched, at 0 K with static nuclei. One-shot HSE06 is HSE06's energy and levels on r²SCAN+rVV10's orbitals, without self-consistency. Each member is in the lowest form that was found to keep its phase and its dopants' depth, and their sites in those needn't be alike. It hasn't been checked against measurements. A search with twice the effort, from another seed, found a lower form, by over 0.05 eV a cell, in 3 of 35 of the dopants' depths that keep their phase. The largest gain was 1.05 eV a cell, or 70% of their mean solution energy. With hydrogen on the faces, the levels depend on which of several nearly tied arrangements is lowest. In 33 of our first 94 watered films with several forms, those within 0.1 eV of each other differed by over 0.5 eV in the vacuum's step, and by up to 1.9 eV, or 30% of an ionisation energy. A doped film often has several nearly tied forms, and which is lowest can change the vacuum's step by 1 eV, or as much as its whole size."}], "members": [{"member": "bare", "r²SCAN+rVV10": -0.11, "r²SCAN": -0.1, "PBEsol": -0.1, "LDA": -0.1}, {"member": "2 × (H2O taken up) on each face", "r²SCAN+rVV10": 0.24, "r²SCAN": 0.24, "PBEsol": 0.23, "LDA": 0.24}], "agreement": {"margin": 0.05, "all methods": {"on_each_member's_sign": {"agree": 2, "disagree": 0}, "on_each_pair's_order": {"agree": 1, "disagree": 0}}, "r²SCAN against r²SCAN+rVV10": {"on_each_member's_sign": {"agree": 2, "disagree": 0}, "on_each_pair's_order": {"agree": 1, "disagree": 0}, "mean_difference": 0.005, "mean_absolute_difference_as_percent_of_the_mean_size": 2.9, "mean_absolute_difference_in_changes_between_members_as_percent_of_their_mean_size": 2.9}, "PBEsol against r²SCAN+rVV10": {"on_each_member's_sign": {"agree": 2, "disagree": 0}, "on_each_pair's_order": {"agree": 1, "disagree": 0}, "mean_difference": 0.0, "mean_absolute_difference_as_percent_of_the_mean_size": 5.7, "mean_absolute_difference_in_changes_between_members_as_percent_of_their_mean_size": 5.7}, "LDA against r²SCAN+rVV10": {"on_each_member's_sign": {"agree": 2, "disagree": 0}, "on_each_pair's_order": {"agree": 1, "disagree": 0}, "mean_difference": 0.005, "mean_absolute_difference_as_percent_of_the_mean_size": 2.9, "mean_absolute_difference_in_changes_between_members_as_percent_of_their_mean_size": 2.9}}}]}